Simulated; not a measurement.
{"formula": "MnRhGe", "space_group": "P6_3/mmc", "property": "magnetic ground state among collinear orders", "method": {"name": "r²SCAN", "program": "dft", "known_error": "On metals of V to Ni other than oxides and halides in our tests, it told rightly whether a magnet has a net moment or is an antiferromagnet in 82 of 96, made strong magnets' net moments 14% too large on average, and gave moments to 13 of 22 that have no magnetic order. Its competing phases and elements may have used any of our builds. Put on one zero, their energies agreed within 0.13 meV per atom in nine of ten, but about one magnetic run in fifty ended in another state."}, "notes": ["The moments are spins alone, and a site's is that within a sphere whose radius is about 0.4 of its atom's shortest bond.", "The polarisation is averaged over about 0.1 eV.", "Moments that are too large can reverse the polarisation's sign, as they do in iron.", "The crystal lies 69 meV per atom above another structure of this formula, a measured one (COD 1535989) in space group Ima2.", "In our tests r²SCAN made most magnetic metals' net moments too large, a few by over half. A weak moment can be several times too large, and even a large one may not be real.", "r²SCAN's large moments on Mn made several metals' volumes over 5% too large in our tests."], "caution": "Some of these results are doubtful; see the notes after them.", "values": {"magnetic_order": "ferromagnetic", "kind_of_order_is_decided_in_this_method": true, "net_moment_μB_per_formula_unit": 3.99, "magnetisation_T": 1.08, "site_moments_μB": {"Mn": 3.91, "Rh": 0.16, "Ge": -0.07}, "spin_polarisation_at_fermi_level_percent": 9, "list_of_orders": [{"order": "parallel spins", "energy_meV_per_magnetic_atom": 0}, {"order": "spins opposed in half of the Mn–Mn pairs at 2.75 Å and none at 4.25 Å", "energy_meV_per_magnetic_atom": 24}, {"order": "spins opposed in none of the Mn–Mn pairs at 2.75 Å and 2/3 at 4.25 Å", "energy_meV_per_magnetic_atom": 44}, {"order": "spins opposed in all of the Mn–Mn pairs at 2.75 Å and none at 4.25 Å", "energy_meV_per_magnetic_atom": 72}]}, "structure": {"cell": {"a": 4.259, "c": 5.497}, "sites": [["Mn", "2a", 0, 0, 0], ["Rh", "2c", "1/3", "2/3", 0.25], ["Ge", "2d", "1/3", "2/3", 0.75]], "relaxed_in": "r²SCAN", "starting_structure": "a guess, made by putting other elements into a known structure and scaling its cell"}, "ground_state": {"method": "r²SCAN", "program": "dft", "energy_above_hull_meV_per_atom": 69}, "notes_on_the_results": {"notes": ["By their coarse meshes of k-points, the list's energies can be several meV off.", "This is the lowest state found from six collinear starts. The list's distances and energies, per Mn, are from rougher runs with fewer k-points, on the structure relaxed from parallel spins. With the two compared states relaxed and with the full k-points, the best other state of short period (spins opposed in none of the pairs at 2.75 Å and 2/3 at 4.25 Å) lies 42 meV per Mn higher. An order that turns over less often, as with two layers up and two down, or unevenly, as with one spin in four, lies closer to parallel spins, at +30 meV per Mn with the full k-points, but isn't counted as the best other state. The list leaves out further states, from +91 up."]}}